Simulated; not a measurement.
{"formula": "Sr2Zn4GaSn3", "space_group": "P-4m2", "property": "Mössbauer parameters", "of": {"nucleus": "119Sn"}, "method": {"name": "r²SCAN", "program": "dft", "known_error": "In our tests its isomer shifts missed 27 measured ones by 0.12 mm/s on average, and its splittings were typically a quarter off, and too large for tin(II)."}, "notes": ["The parameters are for atoms at rest. Velocities are for the γ ray of 23.87 keV. The splitting has the sign of eQVzz, for the excited level's tabulated quadrupole moment Q of −132 mb (Stone, IAEA, INDC(NDS)-0833, 2021). A site's number counts its element's sites in the structure's order.", "The isomer shift is against CaSnO₃ or SnO₂, from the density at the nucleus by a straight line that is fitted to the measured shifts of 27 sites. How well it ranks similar crystals hasn't been tested.", "Spin–orbit coupling is left out, which can move the gradients at and beside Sn. In our tests it moved some heavy elements' by next to nothing, and Bi's in Bi₂Se₃ by over half."], "values": {"sites": {"Sn1": {"isomer_shift_mm_per_s": 2.04, "quadrupole_splitting_mm_per_s": 1.24, "Vzz_1e21_V_per_m2": -14.9, "asymmetry": 0, "Vzz_axis": "along c"}, "Sn2": {"isomer_shift_mm_per_s": 1.78, "quadrupole_splitting_mm_per_s": 0.12, "Vzz_1e21_V_per_m2": -1.42, "asymmetry": 0.16, "Vzz_axis": "along c (towards a neighbouring Zn)"}}, "mean_isomer_shift_mm_per_s": 1.87}, "structure": {"cell": {"a": 4.515, "c": 11.374}, "sites": [["Sr", "2g", 0, 0.5, 0.2515], ["Zn", "1a", 0, 0, 0], ["Zn", "1b", 0.5, 0.5, 0], ["Zn", "2g", 0, 0.5, 0.632], ["Ga", "1c", 0.5, 0.5, 0.5], ["Sn", "1d", 0, 0, 0.5], ["Sn", "2g", 0, 0.5, 0.8643]], "relaxed_in": "r²SCAN", "starting_structure": "a calculated one from the Alexandria database"}, "ground_state": {"method": "r²SCAN", "program": "dft", "energy_above_hull_meV_per_atom": 8, "magnetic_order": "none"}, "notes_on_the_results": {"notes": ["At Sn2, a coarser mesh of k-points changes the quadrupole splitting by 0.01 mm/s.", "By Löwdin's projections, Sn1's valence shell holds 1.47 s and 3.14 p electrons, of which the p orbital along the axis of Vzz holds 1.24 electrons, and the two across it 0.95 each on average; Sn2's valence shell holds 1.50 s and 3.72 p electrons, of which the p orbital along the axis of Vzz holds 1.27 electrons, and the two across it 1.22 each on average. These counts move charge from anions to cations, so they compare only between sites with like neighbours, and to about 0.03 electron. In our tests such counts followed large changes of a gradient, but not always those of about 10%. In a few test crystals an s electron was worth about +3.6 mm/s of shift, and a p electron −0.4."]}, "run_times": {"this_property": ["r²SCAN single point with electric field gradients (10 atoms, 1,620 k-points): 27 s on 16 vCPUs (AMD EPYC).", "r²SCAN single point with electric field gradients (10 atoms, 784 k-points): 69 s on 4 vCPUs (AMD EPYC).", "r²SCAN single point (10 atoms, 384 k-points): 49 s on 4 vCPUs (AMD EPYC).", "Together these used 15 vCPU-minutes."]}}